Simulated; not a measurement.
{"formula": "Sr3AlSbO7", "space_group": "I4mm", "property": "dielectric response", "method": {"name": "r²SCAN perturbation theory, at 0 K", "program": "dft", "known_error": "In our tests against measurements, in r²SCAN, electronic permittivities of main-group and closed-shell compounds were typically 4% too high (65 crystals), and static ones under 20 were 4% off (85, mostly measured at room temperature)."}, "notes": ["The indices and the reflectance, at normal incidence, hold well below the gap and above the vibrations, and the polarisability is by Clausius and Mossotti's relation. A single permittivity is a mean over directions, and the single index and the reflectance follow from the mean electronic permittivity. The principal indices are listed lowest first, and the birefringence is their spread.", "Tensors have x along a and y in the plane of a and b, and a Born tensor is that of the atom at its site's listed position, with a row for each direction of the field. An element's sites are numbered in the structure's order.", "The listed frequencies are harmonic, at Γ and transverse, with each degenerate set given once. Stability away from Γ wasn't calculated.", "The static permittivity is for a cell that keeps its shape, so it leaves out any part from a piezoelectric strain.", "The values leave out spin–orbit coupling.", "The remaining notes are on the crystal's structure and ground state.", "The gap in r²SCAN is typically 20 to 30% too narrow, by our tests."], "values": {"static_permittivity": 15.6, "electronic_permittivity": 3.62, "ionic_permittivity": 12.0, "refractive_index": 1.9, "principal_refractive_indices": [1.895, 1.895, 1.92], "birefringence": 0.025, "reflectance_below_the_gap": 0.097, "electronic_polarisability_Å3_per_formula_unit": 17.5, "static_permittivity_tensor": [[16.4, 0, 0], [0, 16.4, 0], [0, 0, 14.1]], "electronic_permittivity_tensor": [[3.59, 0, 0], [0, 3.59, 0], [0, 0, 3.69]], "born_charges_e": [{"site": "Sr1", "mean": 2.48, "tensor": [[2.43, 0, 0], [0, 2.43, 0], [0, 0, 2.58]]}, {"site": "Sr2", "mean": 2.48, "tensor": [[2.53, 0, 0], [0, 2.53, 0], [0, 0, 2.38]]}, {"site": "Sr3", "mean": 2.46, "tensor": [[2.32, 0, 0], [0, 2.32, 0], [0, 0, 2.73]]}, {"site": "Al", "mean": 3.1, "tensor": [[3.09, 0, 0], [0, 3.09, 0], [0, 0, 3.13]]}, {"site": "Sb", "mean": 4.83, "tensor": [[5.23, 0, 0], [0, 5.23, 0], [0, 0, 4.02]]}, {"site": "O1", "mean": -2.26, "tensor": [[-1.98, 0, 0], [0, -1.98, 0], [0, 0, -2.84]]}, {"site": "O2", "mean": -1.98, "tensor": [[-1.71, 0, 0], [0, -1.71, 0], [0, 0, -2.52]]}, {"site": "O3", "mean": -2.12, "tensor": [[-1.94, 0, 0], [0, -1.94, 0], [0, 0, -2.48]]}, {"site": "O4", "mean": -2.24, "tensor": [[-2.57, 0, 0], [0, -2.18, 0], [0, 0, -1.97]]}, {"site": "O5", "mean": -2.26, "tensor": [[-3.66, 0, 0], [0, -1.57, 0], [0, 0, -1.54]]}], "infrared_active_frequencies_cm-1": [83, 113, 115, 136, 179, 196, 209, 234, 248, 279, 295, 305, 360, 372, 511, 540, 599, 613, 728, 815], "permittivity_that_each_adds": [0.43, 0.24, 1.79, 1.32, 0.0, 2.83, 0.12, 0.38, 0.41, 0.47, 1.17, 0.06, 0.6, 1.36, 0.39, 0.02, 0.11, 0.03, 0.01, 0.24], "other_optical_frequencies_cm-1": [241, 345], "highest_polar_longitudinal_frequency_cm-1": 871}, "structure": {"cell": {"a": 3.881, "c": 20.922}, "sites": [["Sr", "2a", 0, 0, 0], ["Sr", "2a", 0, 0, 0.1633], ["Sr", "2a", 0, 0, 0.3734], ["Al", "2a", 0, 0, 0.5749], ["Sb", "2a", 0, 0, 0.7774], ["O", "2a", 0, 0, 0.4859], ["O", "2a", 0, 0, 0.6859], ["O", "2a", 0, 0, 0.8732], ["O", "4b", 0, 0.5, 0.0837], ["O", "4b", 0, 0.5, 0.2829]], "relaxed_in": "r²SCAN", "starting_structure": "a calculated one, made by putting other elements into a structure from the Materials Project or the Crystallography Open Database and relaxing it with the learned potential PET-OMat"}, "ground_state": {"method": "r²SCAN", "program": "dft", "energy_above_hull_meV_per_atom": 50, "magnetic_order": "none"}, "notes_on_the_results": {"notes": ["Of the 12.0 that the ions add to the mean permittivity, 2.83 comes from the vibration at 196 cm⁻¹ (kinetic energy 66% O, 22% Sr and 12% Al), 1.79 from that at 115 cm⁻¹ (36% Sr, 33% Sb and 26% O) and 1.36 from that at 372 cm⁻¹ (62% Al and 37% O). The lowest vibration that adds 0.1 or more is at 83 cm⁻¹ (63% Sr, 17% Sb and 16% O), and adds 0.43. The polar vibrations' mean frequency, weighted by what each adds and taken over inverse squares, is 170 cm⁻¹.", "The lowest optical vibration's kinetic energy is 63% Sr, 17% Sb and 16% O, and the highest one's 94% O."]}, "run_times": {"this_property": ["r²SCAN DFPT Γ-point phonons, permittivity and Born charges with their ground state (12 atoms, 100 k-points, further k-points of its own for the field's response): 49 s on 16 vCPUs (Intel Xeon)."]}}